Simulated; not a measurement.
{"formula": "Sr2GeO4", "space_group": "Fddd", "property": "point defect", "of": {"defect": "interstitial O"}, "method": {"name": "DD-RSH-CAM supercell at one k-point, with the atoms held where r²SCAN left them after a search in PBEsol, and corrected for its size", "program": "VASP 6.6.1, with our DFT code for the band gap and the permittivities, and pydefect 0.10.1 for the correction"}, "notes": ["Charges from +2 to −2 were calculated, in a supercell of 56 atoms whose images lie 10.5 Å apart. There, at one mean-value k-point, away from Γ, VASP relaxed 16 defect structures with PBEsol, and then, with r²SCAN, the best at each charge that the defect held. A relaxation stops, often at its first step in the second functional, once it is predicted to gain under 4 meV more in the first or 8 meV in the second, and that gain is counted. One that runs out of steps may have up to 50 meV left. The size correction (after Kumagai and Oba) uses a static permittivity of 7.5 to 9.4 by axis.", "Each charge's spin was chosen at a k-point that splits degenerate levels, and in PBEsol unless another came close there, so a higher one may be the true one. Only its likeliest places were calculated, so a lower one may have been missed. Only the nearest neighbours are listed, so longer bonds may be left out.", "The remaining notes are on the crystal's structure and ground state.", "The gap in r²SCAN is typically 20 to 30% too narrow, by our tests."], "caution": "Some of these results are doubtful; see the notes after them.", "structure": {"origin_choice": 2, "cell": {"a": 6.574, "b": 10.463, "c": 13.05}, "sites": [["Sr", "16f", 0.125, 0.439, 0.125], ["Ge", "8a", 0.125, 0.125, 0.125], ["O", "32h", 0.0327, 0.2689, 0.4441]], "relaxed_in": "r²SCAN", "starting_structure": "a calculated one from the Alexandria database"}, "values": {"host_band_gap_eV": 7.31, "stable_charges": [2, 1, 0, -1, -2], "transition_levels": [{"charges": "+2/+1", "above_valence_band_eV": 1.42, "below_conduction_band_eV": 5.89}, {"charges": "+1/0", "above_valence_band_eV": 2.39, "below_conduction_band_eV": 4.92}, {"charges": "0/-1", "above_valence_band_eV": 4.49, "below_conduction_band_eV": 2.82}, {"charges": "-1/-2", "above_valence_band_eV": 5.31, "below_conduction_band_eV": 2.0}]}, "ground_state": {"method": "r²SCAN", "program": "our DFT code", "energy_above_hull_meV_per_atom": 22, "magnetic_order": "none"}, "notes_on_the_results": {"notes": ["VASP then ran DD-RSH-CAM on five of the defect's structures and on the perfect cell, with the atoms held. Those are the states that were stable in r²SCAN or might become so, and the hybrid hasn't tested any other charge. The valence-band top is the perfect cell's highest level, moved by r²SCAN's step from its k-point to the true top, and the gap of 7.3 eV is DD-RSH-CAM's by our DFT code. DD-RSH-CAM's share of exact exchange falls from 100% at short range to 33% at long range, which is the inverse of the crystal's electronic permittivity, and is half way between at 0.3 Å.", "As the Fermi level rises through the gap, the defect's charge goes from +2 to +1, then 0, then −1, then −2. (+2/+1) lies 1.42 eV above the valence-band top and 5.89 eV below the conduction-band bottom. (+1/0) lies 2.39 eV above the valence-band top and 4.92 eV below the conduction-band bottom. (0/−1) lies 4.49 eV above the valence-band top and 2.82 eV below the conduction-band bottom. (−1/−2) lies 5.31 eV above the valence-band top and 2.00 eV below the conduction-band bottom.", "Counting from the valence-band top, the study from r²SCAN's energies, in HSE06's gap of 5.2 eV, has (+2/+1) at 0.03 eV; (+1/0) at 0.99 eV; (0/−1) at 2.70 eV; (−1/−2) at 3.87 eV. That puts (+2/+1) 5.20 eV, (+1/0) 4.24 eV, (0/−1) 2.54 eV and (−1/−2) 1.37 eV below HSE06's conduction-band bottom.", "At a charge of −2, it has 1 Ge at 1.80 Å and 2 Sr at 2.22 Å, and 2 O atoms have moved 0.7 to 0.8 Å away from it. At a charge of −1, with one unpaired electron and 90% of the atoms' spin on two O, it has 1 Ge at 1.95 Å, 1 O at 2.14 Å and 3 Sr at 2.47 to 2.61 Å. At a charge of 0, it has 1 O at 1.51 Å, and one O atom has moved 0.8 Å away from it. At a charge of +1, with one unpaired electron and 89% of the atoms' spin on two O, it has 1 O at 1.37 Å, and one O atom has moved 1.0 Å off its site. At a charge of +2, it has 2 O at 1.46 to 1.52 Å, and one O atom has moved 1.1 Å off its site.", "At a charge of +1, DD-RSH-CAM leaves a force of 3.9 eV/Å, net of any in the perfect cell, on an atom, so that state might gain up to some tenths of an eV by relaxing.", "In the study in r²SCAN, the last hole at a charge of +2 is bound hardly more deeply, if at all, than one that traps itself in the perfect crystal, which gains 0.73 eV with its self-interaction avoided. So it may belong or pass to the host, and that charge may not be stable. In our tests on nine oxides of Zn, Cd or main-group metals, DD-RSH-CAM's gap was always wider than the measured one, by 0.7 eV on average. So this gap may be too wide, and levels may lie nearer one edge or both than is given.", "The remaining notes are on the crystal's structure and ground state.", "The crystal lies 22 meV per atom above another structure of this formula, one from the Materials Project in space group Pna2_1."], "on_the_method": {"known_error": "This sort of defect wasn't checked systematically, but donors' levels deeper than 0.1 eV were 0.4 eV from measured ones on average, and anion vacancies' 0.2 eV."}}, "run_times": {"this_property": ["Our DFT code, r²SCAN DFPT permittivity and Born charges with their ground state (14 atoms, 45 k-points, further k-points of its own for the field's response): 12 s on 16 vCPUs (AMD EPYC).", "Our DFT code, RPA@r²SCAN dielectric matrix at one q-point with its ground state (14 atoms, 3 k-points, 936 empty bands, 150 eV screening cutoff): 23 s on 16 vCPUs (AMD EPYC).", "Our DFT code, DD-RSH-CAM single point (14 atoms, 3×3×3 k-mesh): 24 s on 16 vCPUs (AMD EPYC).", "Our DFT code, DD-RSH-CAM's screened stand-in single point with band energies (14 atoms, 3×3×3 k-mesh, bands at 2 k-points): 45 s on 16 vCPUs (AMD EPYC).", "Our DFT code, r²SCAN single point (14 atoms, 45 k-points): 10 s on 4 vCPUs (AMD EPYC).", "Our DFT code, HSE06 single point with band energies (14 atoms, 3×3×3 k-mesh, bands at 2 k-points): 27 s on 16 vCPUs (AMD EPYC).", "Our DFT code, r²SCAN single point with band energies (14 atoms, 5×5×5 k-mesh, bands at 4 k-points): 11 s on 4 vCPUs (AMD EPYC).", "Our DFT code, r²SCAN DFPT Γ-point phonons, permittivity and Born charges with their ground state (14 atoms, 45 k-points, further k-points of its own for the field's response): 28 s on 16 vCPUs (AMD EPYC).", "pydefect, finite-size charge corrections, 19 runs: 2 to 4 s each on 4 vCPUs, summing to 48 s.", "Its runs, timed or not, include those on the perfect crystal, and the semilocal search for the defect's structures."]}}